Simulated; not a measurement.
{"formula": "Ni2VGa", "space_group": "Fm-3m", "property": "Bader charges", "method": {"name": "r²SCAN, with Bader's analysis of the density", "program": "our DFT code", "known_error": "In our tests on over 100 crystals, our DFT code's and VASP's mean charges of an element differed by 0.01 e in the median, and by about 0.3 e at most, in perchlorates, where our DFT code's match a calculation with all the electrons."}, "notes": ["A Bader charge is not an oxidation state: in a salt it's usually smaller, and in an alloy it also counts how the atoms share the space.", "Our own script averages the atoms' charges, and gives any maximum of the density on a bond between two like atoms of a non-metal or metalloid to those atoms.", "Electrons between the atoms, as in an electride, count as an atom's unless the density has a maximum there."], "structure": {"cell": {"a": 5.741}, "sites": [["Ni", "8c", 0.25, 0.25, 0.25], ["V", "4a", 0, 0, 0], ["Ga", "4b", 0.5, 0.5, 0.5]], "relaxed_in": "r²SCAN", "starting_structure": "a measured one from the Crystallography Open Database"}, "values": {"mean_charges_e": {"Ni": -0.59, "V": 1.1, "Ga": 0.08}, "mean_basin_volumes_Å3": {"Ni": 12.6, "V": 9.7, "Ga": 12.4}}, "ground_state": {"method": "r²SCAN", "program": "our DFT code", "energy_above_hull_meV_per_atom": 15, "magnetic_order": "none"}, "run_times": {"this_property": ["Our DFT code, r²SCAN single point with Bader charges (4 atoms, 16×16×16 k-mesh): 10 s on 4 vCPUs (Intel Xeon)."]}}